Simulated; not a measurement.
{"series": "the passivants of one bond (at As97–As100, one of the stack's own As–As bonds) in a stack of Al₂O₃ on As-terminated GaAs(001), by the passivant", "what_changes": "the passivant", "about": "These values are gathered from the members' own records, and the series may have further members that aren't given here. A pair of members is compared in the methods that have both. The methods disagree on it if two put it in opposite orders, each by more than any stated margin, and it's otherwise too close to tell if one is within that margin. Signs are counted likewise. A percentage is null where the mean size is within the margin. Agreement between methods doesn't show that they're right.", "quantities": [{"quantity": "the binding energy against the free atoms or radicals, in eV, with the Fermi level at mid-gap in GaAs", "methods_and_checks": ["Plane-wave PAW DFT, with waves that fade out about a cutoff of 510 eV and end at 561, the one k-point (¼, ¼, ¼) and 0.01 eV of Gaussian smearing. The meta-GGA r²SCAN and the screened hybrid HSE06 each relaxed all the atoms, at a fixed lattice. The learned potential PET-MAD proposed the forms. Each defect is in its lowest held charge, and a group such as OH is whole unless a note says otherwise. A layer's band edges are calculated apart, in the same functional on a k-mesh, and lined up by the potential at its inner atoms. They are the bulk material's, and lack a thin layer's confinement, though a monolayer's are those of the lone sheet. A crystal's have r²SCAN's shift from spin–orbit coupling, which nothing else has, and a glass's lie in the tails of its bands. Against 10 measured activation energies of H₂'s reaction with dangling bonds and of the H's loss, with zero-point terms, HSE06 was 0.35 eV off on average (16% of their size). That missed our marks, but beat predicting no change between like cases. The others' mean misses were: HISS 0.36 eV (17%), r²SCAN 0.39 eV (18%). At the Si and Ge of a channel, its barriers counted from H₂ in the gas were on average 0.33 eV too low (21%), and its energies to free an H atom 0.48 eV too high (18%). Some of the measured barriers count from H₂ dissolved in the oxide, which could move that first error by 0.1 eV (6%) either way. Those are all in Si, SiGe, SiC or SiO₂, and no other material's, passivant's or step's energy was checked. r²SCAN's anharmonic X–H stretches were on average 2.6% from 12 measured ones, some of them on free surfaces. That failed our check, as it did no better between like cases than predicting no change. Against 10 measured levels of dangling bonds at Si and SiC under SiO₂, HSE06 was 0.58 eV off on average (28% of the gap). That failed our check, as it did no better between like cases than predicting no change. On Si its +1/0 levels were on average 0.31 eV too low (28%), and its 0/−1 levels 0.13 eV too high (12%). On SiC those of a C adatom over a second-layer C, which may not be the measured centre, were 2.01 eV too high (62%). Against 46 measured levels of main-group defects in bulk crystals, placed in the middle of such stacks' channels, HSE06 gave a value for 43, and was 0.13 eV off on average (7% of the gap). That missed our marks, but beat predicting no change between like cases. Against 24 measured levels of transition metals placed likewise, HSE06 was 0.18 eV off on average (13% of the gap). That passed our check. Against 9 measured levels in insulators, which are less surely assigned, HSE06 gave a value for 7, and was 0.54 eV off on average (8% of the insulator's calculated gap), mostly too low. That missed our marks, but beat predicting no change between like cases. Against 36 measured valence offsets at insulators, HSE06 was 0.73 eV off on average (36% of their size), mostly too low. That missed our marks, but beat predicting no change between like cases. HSE06's isotropic hyperfine couplings were a median of 22% from 9 measured ones. That missed our marks, but beat predicting no change between like cases. For Al₂O₃ on As-terminated GaAs(001), the HSE06 barrier for holes from GaAs into amorphous Al₂O₃, as a mean over its interfaces, is 1.01 eV (36%) over the median of 3 laboratories' measurements, which span 0.7 eV. For Al₂O₃ on As-terminated GaAs(001), the HSE06 barrier for electrons from the valence edge of GaAs into amorphous Al₂O₃, as a mean over its interfaces, is 1.87 eV (54%) under the median of 2 laboratories' measurements. On Al₂O₃ on As-terminated GaAs(001): Its faces' As was allowed to bond to the film's metal but not to O, which sets a large dipole. Eight As atoms there are threefold. In HSE06 the film's bands, and probably its defects' levels with them, lie 1.0 eV lower against the channel than on a cation-terminated (001) face, and the barrier for electrons is 0.4 eV in place of 1.4. Measured barriers are nearer the latter."], "members": [{"member": "2 F", "note": "At mid-gap HSE06 has the charge 0 when bare, and −2 with the passivant. In HSE06's charge −1 the passivant has left the defect's own atoms, and bonds to Al119 and Al127. In HSE06's charge −2 the passivant has left the defect's own atoms, and bonds to Al119, Al140, Al160 and Al192. In HSE06's charge −1 and −2 the named bond is still whole, and another has broken. Bare: Its neutral state is taken as the clean stack, though the search found that the stack can rearrange there, to lie up to 0.12 eV lower.", "HSE06": 10.71, "HISS": 11.2, "r²SCAN": 11.44}, {"member": "2 H", "note": "In HSE06's charge +2 the passivant has left the defect's own atoms, and bonds to O155 and O183. In HSE06's charge +2 the named bond is still whole, and another has broken. Bare: Its neutral state is taken as the clean stack, though the search found that the stack can rearrange there, to lie up to 0.12 eV lower.", "HSE06": 4.37, "HISS": 4.49, "r²SCAN": 4.56}, {"member": "F", "note": "At mid-gap HSE06 has the charge 0 when bare, and −1 with the passivant. In HSE06's charge 0 the passivant has left the defect's own atoms, and bonds to Al135. In HSE06's charge −1 the passivant has left the defect's own atoms, and bonds to Al135. In HSE06's charge 0 and −1 the named bond is still whole, and another has broken. Bare: Its neutral state is taken as the clean stack, though the search found that the stack can rearrange there, to lie up to 0.12 eV lower. With the passivant: In HSE06 these atoms have left their sites in the clean stack, by up to 2.1 Å: in charge −1, Al135. The energies and levels of such a charge include that rearrangement. With the passivant: In charge −1 the atoms ended in different forms in HSE06 and r²SCAN, so part of their difference is one of structure.", "HSE06": 5.17, "HISS": 5.48, "r²SCAN": 5.41}, {"member": "H", "note": "At mid-gap HSE06 has the charge 0 when bare, and −1 with the passivant. Bare: Its neutral state is taken as the clean stack, though the search found that the stack can rearrange there, to lie up to 0.12 eV lower. With the passivant: In HSE06 these atoms have left their sites in the clean stack, by up to 1.6 Å: in charge +1, As97. The energies and levels of such a charge include that rearrangement.", "HSE06": 1.96, "HISS": 2.02, "r²SCAN": 2.11}, {"member": "NH", "note": "At mid-gap HSE06 has the charge 0 when bare, and −2 with the passivant. In HSE06's charge 0 the passivant has left the defect's own atoms, and bonds to Ga92, As104 and Al206. In HSE06's charge −1 the passivant has left the defect's own atoms, and bonds to As104, Al206 and Al242. In HSE06's charge −2 the passivant has left the defect's own atoms, and bonds to As104, Al206 and Al242. In HSE06's charge +1 and 0 the named bond is still whole, and another has broken. Bare: Its neutral state is taken as the clean stack, though the search found that the stack can rearrange there, to lie up to 0.12 eV lower. With the passivant: In HSE06 these atoms have left their sites in the clean stack, by up to 2.5 Å: in charge −1 and −2, Al242. The energies and levels of such a charge include that rearrangement. With the passivant: In charge +1 the atoms ended in different forms in HSE06 and r²SCAN, so part of their difference is one of structure.", "HSE06": 4.15, "HISS": 4.28, "r²SCAN": 4.27}, {"member": "O", "note": "In HSE06's charge +2 the passivant has left the defect's own atoms, and bonds to Ga93 and Al242. In HSE06's charge 0 the passivant has left the defect's own atoms, and bonds to Ga93 and Al242. In HSE06's charge −1 the passivant has left the defect's own atoms, and bonds to Ga93 and Al242. In HSE06's charge −2 the passivant has left the defect's own atoms, and bonds to Ga92, Ga93 and Al242. In HSE06's charge +2, +1, 0 and −1 the named bond is still whole, and another has broken. Bare: Its neutral state is taken as the clean stack, though the search found that the stack can rearrange there, to lie up to 0.12 eV lower. With the passivant: In HSE06 these atoms have left their sites in the clean stack, by up to 3.3 Å: in charge +2, Ga89 and As100; in charge 0 and −1, As100; in charge −2, Ga92 and As100. The energies and levels of such a charge include that rearrangement. With the passivant: In charge −1 and −2 the atoms ended in different forms in HSE06 and r²SCAN, so part of their difference is one of structure.", "HSE06": 4.84, "HISS": 4.76, "r²SCAN": 5.15}], "agreement": {"margin": 0.05, "all methods": {"on_each_member's_sign": {"agree": 6, "disagree": 0}, "on_each_pair's_order": {"agree": 15, "disagree": 0}}, "HISS against HSE06": {"on_each_member's_sign": {"agree": 6, "disagree": 0}, "on_each_pair's_order": {"agree": 15, "disagree": 0}, "mean_difference": 0.172, "mean_absolute_difference_as_percent_of_the_mean_size": 3.8, "mean_absolute_difference_in_changes_between_members_as_percent_of_their_mean_size": 7.6}, "r²SCAN against HSE06": {"on_each_member's_sign": {"agree": 6, "disagree": 0}, "on_each_pair's_order": {"agree": 15, "disagree": 0}, "mean_difference": 0.29, "mean_absolute_difference_as_percent_of_the_mean_size": 5.6, "mean_absolute_difference_in_changes_between_members_as_percent_of_their_mean_size": 7.6}}}, {"quantity": "the energy that passivation takes up, in eV, with atoms exchanged with their elements and the Fermi level at mid-gap in GaAs", "methods_and_checks": ["Plane-wave PAW DFT, with waves that fade out about a cutoff of 510 eV and end at 561, the one k-point (¼, ¼, ¼) and 0.01 eV of Gaussian smearing. The meta-GGA r²SCAN and the screened hybrid HSE06 each relaxed all the atoms, at a fixed lattice. The learned potential PET-MAD proposed the forms. Each defect is in its lowest held charge, and a group such as OH is whole unless a note says otherwise. A layer's band edges are calculated apart, in the same functional on a k-mesh, and lined up by the potential at its inner atoms. They are the bulk material's, and lack a thin layer's confinement, though a monolayer's are those of the lone sheet. A crystal's have r²SCAN's shift from spin–orbit coupling, which nothing else has, and a glass's lie in the tails of its bands. Against 10 measured activation energies of H₂'s reaction with dangling bonds and of the H's loss, with zero-point terms, HSE06 was 0.35 eV off on average (16% of their size). That missed our marks, but beat predicting no change between like cases. The others' mean misses were: HISS 0.36 eV (17%), r²SCAN 0.39 eV (18%). At the Si and Ge of a channel, its barriers counted from H₂ in the gas were on average 0.33 eV too low (21%), and its energies to free an H atom 0.48 eV too high (18%). Some of the measured barriers count from H₂ dissolved in the oxide, which could move that first error by 0.1 eV (6%) either way. Those are all in Si, SiGe, SiC or SiO₂, and no other material's, passivant's or step's energy was checked. r²SCAN's anharmonic X–H stretches were on average 2.6% from 12 measured ones, some of them on free surfaces. That failed our check, as it did no better between like cases than predicting no change. Against 10 measured levels of dangling bonds at Si and SiC under SiO₂, HSE06 was 0.58 eV off on average (28% of the gap). That failed our check, as it did no better between like cases than predicting no change. On Si its +1/0 levels were on average 0.31 eV too low (28%), and its 0/−1 levels 0.13 eV too high (12%). On SiC those of a C adatom over a second-layer C, which may not be the measured centre, were 2.01 eV too high (62%). Against 46 measured levels of main-group defects in bulk crystals, placed in the middle of such stacks' channels, HSE06 gave a value for 43, and was 0.13 eV off on average (7% of the gap). That missed our marks, but beat predicting no change between like cases. Against 24 measured levels of transition metals placed likewise, HSE06 was 0.18 eV off on average (13% of the gap). That passed our check. Against 9 measured levels in insulators, which are less surely assigned, HSE06 gave a value for 7, and was 0.54 eV off on average (8% of the insulator's calculated gap), mostly too low. That missed our marks, but beat predicting no change between like cases. Against 36 measured valence offsets at insulators, HSE06 was 0.73 eV off on average (36% of their size), mostly too low. That missed our marks, but beat predicting no change between like cases. HSE06's isotropic hyperfine couplings were a median of 22% from 9 measured ones. That missed our marks, but beat predicting no change between like cases. For Al₂O₃ on As-terminated GaAs(001), the HSE06 barrier for holes from GaAs into amorphous Al₂O₃, as a mean over its interfaces, is 1.01 eV (36%) over the median of 3 laboratories' measurements, which span 0.7 eV. For Al₂O₃ on As-terminated GaAs(001), the HSE06 barrier for electrons from the valence edge of GaAs into amorphous Al₂O₃, as a mean over its interfaces, is 1.87 eV (54%) under the median of 2 laboratories' measurements. On Al₂O₃ on As-terminated GaAs(001): Its faces' As was allowed to bond to the film's metal but not to O, which sets a large dipole. Eight As atoms there are threefold. In HSE06 the film's bands, and probably its defects' levels with them, lie 1.0 eV lower against the channel than on a cation-terminated (001) face, and the barrier for electrons is 0.4 eV in place of 1.4. Measured barriers are nearer the latter."], "members": [{"member": "2 F", "note": "At mid-gap HSE06 has the charge 0 when bare, and −2 with the passivant. In HSE06's charge −1 the passivant has left the defect's own atoms, and bonds to Al119 and Al127. In HSE06's charge −2 the passivant has left the defect's own atoms, and bonds to Al119, Al140, Al160 and Al192. In HSE06's charge −1 and −2 the named bond is still whole, and another has broken. Bare: Its neutral state is taken as the clean stack, though the search found that the stack can rearrange there, to lie up to 0.12 eV lower.", "HSE06": -9.16, "HISS": -9.9, "r²SCAN": -9.73}, {"member": "2 H", "note": "In HSE06's charge +2 the passivant has left the defect's own atoms, and bonds to O155 and O183. In HSE06's charge +2 the named bond is still whole, and another has broken. Bare: Its neutral state is taken as the clean stack, though the search found that the stack can rearrange there, to lie up to 0.12 eV lower.", "HISS": 0.03, "r²SCAN": 0.11}, {"member": "F", "note": "At mid-gap HSE06 has the charge 0 when bare, and −1 with the passivant. In HSE06's charge 0 the passivant has left the defect's own atoms, and bonds to Al135. In HSE06's charge −1 the passivant has left the defect's own atoms, and bonds to Al135. In HSE06's charge 0 and −1 the named bond is still whole, and another has broken. Bare: Its neutral state is taken as the clean stack, though the search found that the stack can rearrange there, to lie up to 0.12 eV lower. With the passivant: In HSE06 these atoms have left their sites in the clean stack, by up to 2.1 Å: in charge −1, Al135. The energies and levels of such a charge include that rearrangement. With the passivant: In charge −1 the atoms ended in different forms in HSE06 and r²SCAN, so part of their difference is one of structure.", "HSE06": -4.39, "HISS": -4.83, "r²SCAN": -4.55}, {"member": "H", "note": "At mid-gap HSE06 has the charge 0 when bare, and −1 with the passivant. Bare: Its neutral state is taken as the clean stack, though the search found that the stack can rearrange there, to lie up to 0.12 eV lower. With the passivant: In HSE06 these atoms have left their sites in the clean stack, by up to 1.6 Å: in charge +1, As97. The energies and levels of such a charge include that rearrangement.", "HSE06": 0.31, "HISS": 0.24, "r²SCAN": 0.22}, {"member": "NH", "note": "At mid-gap HSE06 has the charge 0 when bare, and −2 with the passivant. In HSE06's charge 0 the passivant has left the defect's own atoms, and bonds to Ga92, As104 and Al206. In HSE06's charge −1 the passivant has left the defect's own atoms, and bonds to As104, Al206 and Al242. In HSE06's charge −2 the passivant has left the defect's own atoms, and bonds to As104, Al206 and Al242. In HSE06's charge +1 and 0 the named bond is still whole, and another has broken. Bare: Its neutral state is taken as the clean stack, though the search found that the stack can rearrange there, to lie up to 0.12 eV lower. With the passivant: In HSE06 these atoms have left their sites in the clean stack, by up to 2.5 Å: in charge −1 and −2, Al242. The energies and levels of such a charge include that rearrangement. With the passivant: In charge +1 the atoms ended in different forms in HSE06 and r²SCAN, so part of their difference is one of structure."}, {"member": "O", "note": "In HSE06's charge +2 the passivant has left the defect's own atoms, and bonds to Ga93 and Al242. In HSE06's charge 0 the passivant has left the defect's own atoms, and bonds to Ga93 and Al242. In HSE06's charge −1 the passivant has left the defect's own atoms, and bonds to Ga93 and Al242. In HSE06's charge −2 the passivant has left the defect's own atoms, and bonds to Ga92, Ga93 and Al242. In HSE06's charge +2, +1, 0 and −1 the named bond is still whole, and another has broken. Bare: Its neutral state is taken as the clean stack, though the search found that the stack can rearrange there, to lie up to 0.12 eV lower. With the passivant: In HSE06 these atoms have left their sites in the clean stack, by up to 3.3 Å: in charge +2, Ga89 and As100; in charge 0 and −1, As100; in charge −2, Ga92 and As100. The energies and levels of such a charge include that rearrangement. With the passivant: In charge −1 and −2 the atoms ended in different forms in HSE06 and r²SCAN, so part of their difference is one of structure.", "HSE06": -2.12, "HISS": -2.23, "r²SCAN": -2.33}]}, {"quantity": "the level 0/−1 with the passivant, in eV over the valence edge of GaAs", "methods_and_checks": ["Plane-wave PAW DFT, with waves that fade out about a cutoff of 510 eV and end at 561, the one k-point (¼, ¼, ¼) and 0.01 eV of Gaussian smearing. The meta-GGA r²SCAN and the screened hybrid HSE06 each relaxed all the atoms, at a fixed lattice. The learned potential PET-MAD proposed the forms. Each defect is in its lowest held charge, and a group such as OH is whole unless a note says otherwise. A layer's band edges are calculated apart, in the same functional on a k-mesh, and lined up by the potential at its inner atoms. They are the bulk material's, and lack a thin layer's confinement, though a monolayer's are those of the lone sheet. A crystal's have r²SCAN's shift from spin–orbit coupling, which nothing else has, and a glass's lie in the tails of its bands. Against 10 measured activation energies of H₂'s reaction with dangling bonds and of the H's loss, with zero-point terms, HSE06 was 0.35 eV off on average (16% of their size). That missed our marks, but beat predicting no change between like cases. The others' mean misses were: HISS 0.36 eV (17%), r²SCAN 0.39 eV (18%). At the Si and Ge of a channel, its barriers counted from H₂ in the gas were on average 0.33 eV too low (21%), and its energies to free an H atom 0.48 eV too high (18%). Some of the measured barriers count from H₂ dissolved in the oxide, which could move that first error by 0.1 eV (6%) either way. Those are all in Si, SiGe, SiC or SiO₂, and no other material's, passivant's or step's energy was checked. r²SCAN's anharmonic X–H stretches were on average 2.6% from 12 measured ones, some of them on free surfaces. That failed our check, as it did no better between like cases than predicting no change. Against 10 measured levels of dangling bonds at Si and SiC under SiO₂, HSE06 was 0.58 eV off on average (28% of the gap). That failed our check, as it did no better between like cases than predicting no change. On Si its +1/0 levels were on average 0.31 eV too low (28%), and its 0/−1 levels 0.13 eV too high (12%). On SiC those of a C adatom over a second-layer C, which may not be the measured centre, were 2.01 eV too high (62%). Against 46 measured levels of main-group defects in bulk crystals, placed in the middle of such stacks' channels, HSE06 gave a value for 43, and was 0.13 eV off on average (7% of the gap). That missed our marks, but beat predicting no change between like cases. Against 24 measured levels of transition metals placed likewise, HSE06 was 0.18 eV off on average (13% of the gap). That passed our check. Against 9 measured levels in insulators, which are less surely assigned, HSE06 gave a value for 7, and was 0.54 eV off on average (8% of the insulator's calculated gap), mostly too low. That missed our marks, but beat predicting no change between like cases. Against 36 measured valence offsets at insulators, HSE06 was 0.73 eV off on average (36% of their size), mostly too low. That missed our marks, but beat predicting no change between like cases. HSE06's isotropic hyperfine couplings were a median of 22% from 9 measured ones. That missed our marks, but beat predicting no change between like cases. For Al₂O₃ on As-terminated GaAs(001), the HSE06 barrier for holes from GaAs into amorphous Al₂O₃, as a mean over its interfaces, is 1.01 eV (36%) over the median of 3 laboratories' measurements, which span 0.7 eV. For Al₂O₃ on As-terminated GaAs(001), the HSE06 barrier for electrons from the valence edge of GaAs into amorphous Al₂O₃, as a mean over its interfaces, is 1.87 eV (54%) under the median of 2 laboratories' measurements. On Al₂O₃ on As-terminated GaAs(001): Its faces' As was allowed to bond to the film's metal but not to O, which sets a large dipole. Eight As atoms there are threefold. In HSE06 the film's bands, and probably its defects' levels with them, lie 1.0 eV lower against the channel than on a cation-terminated (001) face, and the barrier for electrons is 0.4 eV in place of 1.4. Measured barriers are nearer the latter."], "members": [{"member": "2 F", "note": "In HSE06 these two charges are never the lowest together. In HSE06's charge −1 the passivant has left the defect's own atoms, and bonds to Al119 and Al127. In HSE06's charge −2 the passivant has left the defect's own atoms, and bonds to Al119, Al140, Al160 and Al192. In HSE06's charge −1 and −2 the named bond is still whole, and another has broken. Bare: Its neutral state is taken as the clean stack, though the search found that the stack can rearrange there, to lie up to 0.12 eV lower.", "HSE06": 0.58, "HISS": 0.67, "TASK": 0.39, "r²SCAN": 0.31}, {"member": "F", "note": "In HSE06's charge 0 the passivant has left the defect's own atoms, and bonds to Al135. In HSE06's charge −1 the passivant has left the defect's own atoms, and bonds to Al135. In HSE06's charge 0 and −1 the named bond is still whole, and another has broken. Bare: Its neutral state is taken as the clean stack, though the search found that the stack can rearrange there, to lie up to 0.12 eV lower. With the passivant: In HSE06 these atoms have left their sites in the clean stack, by up to 2.1 Å: in charge −1, Al135. The energies and levels of such a charge include that rearrangement. With the passivant: In charge −1 the atoms ended in different forms in HSE06 and r²SCAN, so part of their difference is one of structure.", "HSE06": -0.24, "HISS": -0.12, "TASK": -0.21, "r²SCAN": -0.36}, {"member": "H", "note": "In HSE06 these two charges are never the lowest together. Bare: Its neutral state is taken as the clean stack, though the search found that the stack can rearrange there, to lie up to 0.12 eV lower. With the passivant: In HSE06 these atoms have left their sites in the clean stack, by up to 1.6 Å: in charge +1, As97. The energies and levels of such a charge include that rearrangement.", "HSE06": 0.18, "HISS": 0.36, "TASK": -0.03, "r²SCAN": 0.04}, {"member": "NH", "note": "In HSE06's charge 0 the passivant has left the defect's own atoms, and bonds to Ga92, As104 and Al206. In HSE06's charge −1 the passivant has left the defect's own atoms, and bonds to As104, Al206 and Al242. In HSE06's charge −2 the passivant has left the defect's own atoms, and bonds to As104, Al206 and Al242. In HSE06's charge +1 and 0 the named bond is still whole, and another has broken. Bare: Its neutral state is taken as the clean stack, though the search found that the stack can rearrange there, to lie up to 0.12 eV lower. With the passivant: In HSE06 these atoms have left their sites in the clean stack, by up to 2.5 Å: in charge −1 and −2, Al242. The energies and levels of such a charge include that rearrangement. With the passivant: In charge +1 the atoms ended in different forms in HSE06 and r²SCAN, so part of their difference is one of structure.", "HSE06": 0.24, "HISS": 0.2, "TASK": 0.19, "r²SCAN": 0.03}, {"member": "O", "note": "In HSE06 these two charges are never the lowest together. In HSE06's charge +2 the passivant has left the defect's own atoms, and bonds to Ga93 and Al242. In HSE06's charge 0 the passivant has left the defect's own atoms, and bonds to Ga93 and Al242. In HSE06's charge −1 the passivant has left the defect's own atoms, and bonds to Ga93 and Al242. In HSE06's charge −2 the passivant has left the defect's own atoms, and bonds to Ga92, Ga93 and Al242. In HSE06's charge +2, +1, 0 and −1 the named bond is still whole, and another has broken. Bare: Its neutral state is taken as the clean stack, though the search found that the stack can rearrange there, to lie up to 0.12 eV lower. With the passivant: In HSE06 these atoms have left their sites in the clean stack, by up to 3.3 Å: in charge +2, Ga89 and As100; in charge 0 and −1, As100; in charge −2, Ga92 and As100. The energies and levels of such a charge include that rearrangement. With the passivant: In charge −1 and −2 the atoms ended in different forms in HSE06 and r²SCAN, so part of their difference is one of structure.", "HSE06": 1.21, "HISS": 1.34, "TASK": 1.09, "r²SCAN": 0.89}], "agreement": {"margin": 0.05, "HISS against HSE06": {"on_each_member's_sign": {"agree": 5, "disagree": 0}, "on_each_pair's_order": {"agree": 9, "disagree": 1}, "mean_difference": 0.096, "mean_absolute_difference_as_percent_of_the_mean_size": 22.9, "mean_absolute_difference_in_changes_between_members_as_percent_of_their_mean_size": 14.5}, "TASK against HSE06": {"on_each_member's_sign": {"agree": 4, "disagree": 0, "too_close_to_tell": 1}, "on_each_pair's_order": {"agree": 10, "disagree": 0}, "mean_difference": -0.108, "mean_absolute_difference_as_percent_of_the_mean_size": 24.5, "mean_absolute_difference_in_changes_between_members_as_percent_of_their_mean_size": 18.8}, "r²SCAN against HSE06": {"on_each_member's_sign": {"agree": 3, "disagree": 0, "too_close_to_tell": 2}, "on_each_pair's_order": {"agree": 9, "disagree": 0, "too_close_to_tell": 1}, "mean_difference": -0.212, "mean_absolute_difference_as_percent_of_the_mean_size": 43.3, "mean_absolute_difference_in_changes_between_members_as_percent_of_their_mean_size": 16.1}}}, {"quantity": "the level 0/−2 with the passivant, in eV over the valence edge of GaAs", "methods_and_checks": ["Plane-wave PAW DFT, with waves that fade out about a cutoff of 510 eV and end at 561, the one k-point (¼, ¼, ¼) and 0.01 eV of Gaussian smearing. The meta-GGA r²SCAN and the screened hybrid HSE06 each relaxed all the atoms, at a fixed lattice. The learned potential PET-MAD proposed the forms. Each defect is in its lowest held charge, and a group such as OH is whole unless a note says otherwise. A layer's band edges are calculated apart, in the same functional on a k-mesh, and lined up by the potential at its inner atoms. They are the bulk material's, and lack a thin layer's confinement, though a monolayer's are those of the lone sheet. A crystal's have r²SCAN's shift from spin–orbit coupling, which nothing else has, and a glass's lie in the tails of its bands. Against 10 measured activation energies of H₂'s reaction with dangling bonds and of the H's loss, with zero-point terms, HSE06 was 0.35 eV off on average (16% of their size). That missed our marks, but beat predicting no change between like cases. The others' mean misses were: HISS 0.36 eV (17%), r²SCAN 0.39 eV (18%). At the Si and Ge of a channel, its barriers counted from H₂ in the gas were on average 0.33 eV too low (21%), and its energies to free an H atom 0.48 eV too high (18%). Some of the measured barriers count from H₂ dissolved in the oxide, which could move that first error by 0.1 eV (6%) either way. Those are all in Si, SiGe, SiC or SiO₂, and no other material's, passivant's or step's energy was checked. r²SCAN's anharmonic X–H stretches were on average 2.6% from 12 measured ones, some of them on free surfaces. That failed our check, as it did no better between like cases than predicting no change. Against 10 measured levels of dangling bonds at Si and SiC under SiO₂, HSE06 was 0.58 eV off on average (28% of the gap). That failed our check, as it did no better between like cases than predicting no change. On Si its +1/0 levels were on average 0.31 eV too low (28%), and its 0/−1 levels 0.13 eV too high (12%). On SiC those of a C adatom over a second-layer C, which may not be the measured centre, were 2.01 eV too high (62%). Against 46 measured levels of main-group defects in bulk crystals, placed in the middle of such stacks' channels, HSE06 gave a value for 43, and was 0.13 eV off on average (7% of the gap). That missed our marks, but beat predicting no change between like cases. Against 24 measured levels of transition metals placed likewise, HSE06 was 0.18 eV off on average (13% of the gap). That passed our check. Against 9 measured levels in insulators, which are less surely assigned, HSE06 gave a value for 7, and was 0.54 eV off on average (8% of the insulator's calculated gap), mostly too low. That missed our marks, but beat predicting no change between like cases. Against 36 measured valence offsets at insulators, HSE06 was 0.73 eV off on average (36% of their size), mostly too low. That missed our marks, but beat predicting no change between like cases. HSE06's isotropic hyperfine couplings were a median of 22% from 9 measured ones. That missed our marks, but beat predicting no change between like cases. For Al₂O₃ on As-terminated GaAs(001), the HSE06 barrier for holes from GaAs into amorphous Al₂O₃, as a mean over its interfaces, is 1.01 eV (36%) over the median of 3 laboratories' measurements, which span 0.7 eV. For Al₂O₃ on As-terminated GaAs(001), the HSE06 barrier for electrons from the valence edge of GaAs into amorphous Al₂O₃, as a mean over its interfaces, is 1.87 eV (54%) under the median of 2 laboratories' measurements. On Al₂O₃ on As-terminated GaAs(001): Its faces' As was allowed to bond to the film's metal but not to O, which sets a large dipole. Eight As atoms there are threefold. In HSE06 the film's bands, and probably its defects' levels with them, lie 1.0 eV lower against the channel than on a cation-terminated (001) face, and the barrier for electrons is 0.4 eV in place of 1.4. Measured barriers are nearer the latter."], "members": [{"member": "2 F", "note": "In HSE06's charge −1 the passivant has left the defect's own atoms, and bonds to Al119 and Al127. In HSE06's charge −2 the passivant has left the defect's own atoms, and bonds to Al119, Al140, Al160 and Al192. In HSE06's charge −1 and −2 the named bond is still whole, and another has broken. Bare: Its neutral state is taken as the clean stack, though the search found that the stack can rearrange there, to lie up to 0.12 eV lower.", "HSE06": -0.52, "HISS": -0.46, "TASK": -1.05}, {"member": "O", "note": "In HSE06's charge +2 the passivant has left the defect's own atoms, and bonds to Ga93 and Al242. In HSE06's charge 0 the passivant has left the defect's own atoms, and bonds to Ga93 and Al242. In HSE06's charge −1 the passivant has left the defect's own atoms, and bonds to Ga93 and Al242. In HSE06's charge −2 the passivant has left the defect's own atoms, and bonds to Ga92, Ga93 and Al242. In HSE06's charge +2, +1, 0 and −1 the named bond is still whole, and another has broken. Bare: Its neutral state is taken as the clean stack, though the search found that the stack can rearrange there, to lie up to 0.12 eV lower. With the passivant: In HSE06 these atoms have left their sites in the clean stack, by up to 3.3 Å: in charge +2, Ga89 and As100; in charge 0 and −1, As100; in charge −2, Ga92 and As100. The energies and levels of such a charge include that rearrangement. With the passivant: In charge −1 and −2 the atoms ended in different forms in HSE06 and r²SCAN, so part of their difference is one of structure.", "HSE06": 0.75, "HISS": 0.91, "TASK": 0.5, "r²SCAN": 0.5}]}, {"quantity": "the level −1/−2 with the passivant, in eV over the valence edge of GaAs", "methods_and_checks": ["Plane-wave PAW DFT, with waves that fade out about a cutoff of 510 eV and end at 561, the one k-point (¼, ¼, ¼) and 0.01 eV of Gaussian smearing. The meta-GGA r²SCAN and the screened hybrid HSE06 each relaxed all the atoms, at a fixed lattice. The learned potential PET-MAD proposed the forms. Each defect is in its lowest held charge, and a group such as OH is whole unless a note says otherwise. A layer's band edges are calculated apart, in the same functional on a k-mesh, and lined up by the potential at its inner atoms. They are the bulk material's, and lack a thin layer's confinement, though a monolayer's are those of the lone sheet. A crystal's have r²SCAN's shift from spin–orbit coupling, which nothing else has, and a glass's lie in the tails of its bands. Against 10 measured activation energies of H₂'s reaction with dangling bonds and of the H's loss, with zero-point terms, HSE06 was 0.35 eV off on average (16% of their size). That missed our marks, but beat predicting no change between like cases. The others' mean misses were: HISS 0.36 eV (17%), r²SCAN 0.39 eV (18%). At the Si and Ge of a channel, its barriers counted from H₂ in the gas were on average 0.33 eV too low (21%), and its energies to free an H atom 0.48 eV too high (18%). Some of the measured barriers count from H₂ dissolved in the oxide, which could move that first error by 0.1 eV (6%) either way. Those are all in Si, SiGe, SiC or SiO₂, and no other material's, passivant's or step's energy was checked. r²SCAN's anharmonic X–H stretches were on average 2.6% from 12 measured ones, some of them on free surfaces. That failed our check, as it did no better between like cases than predicting no change. Against 10 measured levels of dangling bonds at Si and SiC under SiO₂, HSE06 was 0.58 eV off on average (28% of the gap). That failed our check, as it did no better between like cases than predicting no change. On Si its +1/0 levels were on average 0.31 eV too low (28%), and its 0/−1 levels 0.13 eV too high (12%). On SiC those of a C adatom over a second-layer C, which may not be the measured centre, were 2.01 eV too high (62%). Against 46 measured levels of main-group defects in bulk crystals, placed in the middle of such stacks' channels, HSE06 gave a value for 43, and was 0.13 eV off on average (7% of the gap). That missed our marks, but beat predicting no change between like cases. Against 24 measured levels of transition metals placed likewise, HSE06 was 0.18 eV off on average (13% of the gap). That passed our check. Against 9 measured levels in insulators, which are less surely assigned, HSE06 gave a value for 7, and was 0.54 eV off on average (8% of the insulator's calculated gap), mostly too low. That missed our marks, but beat predicting no change between like cases. Against 36 measured valence offsets at insulators, HSE06 was 0.73 eV off on average (36% of their size), mostly too low. That missed our marks, but beat predicting no change between like cases. HSE06's isotropic hyperfine couplings were a median of 22% from 9 measured ones. That missed our marks, but beat predicting no change between like cases. For Al₂O₃ on As-terminated GaAs(001), the HSE06 barrier for holes from GaAs into amorphous Al₂O₃, as a mean over its interfaces, is 1.01 eV (36%) over the median of 3 laboratories' measurements, which span 0.7 eV. For Al₂O₃ on As-terminated GaAs(001), the HSE06 barrier for electrons from the valence edge of GaAs into amorphous Al₂O₃, as a mean over its interfaces, is 1.87 eV (54%) under the median of 2 laboratories' measurements. On Al₂O₃ on As-terminated GaAs(001): Its faces' As was allowed to bond to the film's metal but not to O, which sets a large dipole. Eight As atoms there are threefold. In HSE06 the film's bands, and probably its defects' levels with them, lie 1.0 eV lower against the channel than on a cation-terminated (001) face, and the barrier for electrons is 0.4 eV in place of 1.4. Measured barriers are nearer the latter."], "members": [{"member": "2 F", "note": "In HSE06 these two charges are never the lowest together. In HSE06's charge −1 the passivant has left the defect's own atoms, and bonds to Al119 and Al127. In HSE06's charge −2 the passivant has left the defect's own atoms, and bonds to Al119, Al140, Al160 and Al192. In HSE06's charge −1 and −2 the named bond is still whole, and another has broken. Bare: Its neutral state is taken as the clean stack, though the search found that the stack can rearrange there, to lie up to 0.12 eV lower.", "HSE06": -1.61, "HISS": -1.58, "TASK": -2.5, "r²SCAN": -1.93}, {"member": "NH", "note": "In HSE06's charge 0 the passivant has left the defect's own atoms, and bonds to Ga92, As104 and Al206. In HSE06's charge −1 the passivant has left the defect's own atoms, and bonds to As104, Al206 and Al242. In HSE06's charge −2 the passivant has left the defect's own atoms, and bonds to As104, Al206 and Al242. In HSE06's charge +1 and 0 the named bond is still whole, and another has broken. Bare: Its neutral state is taken as the clean stack, though the search found that the stack can rearrange there, to lie up to 0.12 eV lower. With the passivant: In HSE06 these atoms have left their sites in the clean stack, by up to 2.5 Å: in charge −1 and −2, Al242. The energies and levels of such a charge include that rearrangement. With the passivant: In charge +1 the atoms ended in different forms in HSE06 and r²SCAN, so part of their difference is one of structure.", "HSE06": 0.3}, {"member": "O", "note": "In HSE06 these two charges are never the lowest together. In HSE06's charge +2 the passivant has left the defect's own atoms, and bonds to Ga93 and Al242. In HSE06's charge 0 the passivant has left the defect's own atoms, and bonds to Ga93 and Al242. In HSE06's charge −1 the passivant has left the defect's own atoms, and bonds to Ga93 and Al242. In HSE06's charge −2 the passivant has left the defect's own atoms, and bonds to Ga92, Ga93 and Al242. In HSE06's charge +2, +1, 0 and −1 the named bond is still whole, and another has broken. Bare: Its neutral state is taken as the clean stack, though the search found that the stack can rearrange there, to lie up to 0.12 eV lower. With the passivant: In HSE06 these atoms have left their sites in the clean stack, by up to 3.3 Å: in charge +2, Ga89 and As100; in charge 0 and −1, As100; in charge −2, Ga92 and As100. The energies and levels of such a charge include that rearrangement. With the passivant: In charge −1 and −2 the atoms ended in different forms in HSE06 and r²SCAN, so part of their difference is one of structure.", "HSE06": 0.28, "HISS": 0.48, "TASK": -0.09, "r²SCAN": 0.11}]}, {"quantity": "the level +2/+1 with the passivant, in eV over the valence edge of GaAs", "methods_and_checks": ["Plane-wave PAW DFT, with waves that fade out about a cutoff of 510 eV and end at 561, the one k-point (¼, ¼, ¼) and 0.01 eV of Gaussian smearing. The meta-GGA r²SCAN and the screened hybrid HSE06 each relaxed all the atoms, at a fixed lattice. The learned potential PET-MAD proposed the forms. Each defect is in its lowest held charge, and a group such as OH is whole unless a note says otherwise. A layer's band edges are calculated apart, in the same functional on a k-mesh, and lined up by the potential at its inner atoms. They are the bulk material's, and lack a thin layer's confinement, though a monolayer's are those of the lone sheet. A crystal's have r²SCAN's shift from spin–orbit coupling, which nothing else has, and a glass's lie in the tails of its bands. Against 10 measured activation energies of H₂'s reaction with dangling bonds and of the H's loss, with zero-point terms, HSE06 was 0.35 eV off on average (16% of their size). That missed our marks, but beat predicting no change between like cases. The others' mean misses were: HISS 0.36 eV (17%), r²SCAN 0.39 eV (18%). At the Si and Ge of a channel, its barriers counted from H₂ in the gas were on average 0.33 eV too low (21%), and its energies to free an H atom 0.48 eV too high (18%). Some of the measured barriers count from H₂ dissolved in the oxide, which could move that first error by 0.1 eV (6%) either way. Those are all in Si, SiGe, SiC or SiO₂, and no other material's, passivant's or step's energy was checked. r²SCAN's anharmonic X–H stretches were on average 2.6% from 12 measured ones, some of them on free surfaces. That failed our check, as it did no better between like cases than predicting no change. Against 10 measured levels of dangling bonds at Si and SiC under SiO₂, HSE06 was 0.58 eV off on average (28% of the gap). That failed our check, as it did no better between like cases than predicting no change. On Si its +1/0 levels were on average 0.31 eV too low (28%), and its 0/−1 levels 0.13 eV too high (12%). On SiC those of a C adatom over a second-layer C, which may not be the measured centre, were 2.01 eV too high (62%). Against 46 measured levels of main-group defects in bulk crystals, placed in the middle of such stacks' channels, HSE06 gave a value for 43, and was 0.13 eV off on average (7% of the gap). That missed our marks, but beat predicting no change between like cases. Against 24 measured levels of transition metals placed likewise, HSE06 was 0.18 eV off on average (13% of the gap). That passed our check. Against 9 measured levels in insulators, which are less surely assigned, HSE06 gave a value for 7, and was 0.54 eV off on average (8% of the insulator's calculated gap), mostly too low. That missed our marks, but beat predicting no change between like cases. Against 36 measured valence offsets at insulators, HSE06 was 0.73 eV off on average (36% of their size), mostly too low. That missed our marks, but beat predicting no change between like cases. HSE06's isotropic hyperfine couplings were a median of 22% from 9 measured ones. That missed our marks, but beat predicting no change between like cases. For Al₂O₃ on As-terminated GaAs(001), the HSE06 barrier for holes from GaAs into amorphous Al₂O₃, as a mean over its interfaces, is 1.01 eV (36%) over the median of 3 laboratories' measurements, which span 0.7 eV. For Al₂O₃ on As-terminated GaAs(001), the HSE06 barrier for electrons from the valence edge of GaAs into amorphous Al₂O₃, as a mean over its interfaces, is 1.87 eV (54%) under the median of 2 laboratories' measurements. On Al₂O₃ on As-terminated GaAs(001): Its faces' As was allowed to bond to the film's metal but not to O, which sets a large dipole. Eight As atoms there are threefold. In HSE06 the film's bands, and probably its defects' levels with them, lie 1.0 eV lower against the channel than on a cation-terminated (001) face, and the barrier for electrons is 0.4 eV in place of 1.4. Measured barriers are nearer the latter."], "members": [{"member": "2 H", "note": "In HSE06's charge +2 the passivant has left the defect's own atoms, and bonds to O155 and O183. In HSE06's charge +2 the named bond is still whole, and another has broken. Bare: Its neutral state is taken as the clean stack, though the search found that the stack can rearrange there, to lie up to 0.12 eV lower.", "HSE06": -1.77, "HISS": -1.95, "TASK": -2.78, "r²SCAN": -2.18}, {"member": "O", "note": "In HSE06 these two charges are never the lowest together. In HSE06's charge +2 the passivant has left the defect's own atoms, and bonds to Ga93 and Al242. In HSE06's charge 0 the passivant has left the defect's own atoms, and bonds to Ga93 and Al242. In HSE06's charge −1 the passivant has left the defect's own atoms, and bonds to Ga93 and Al242. In HSE06's charge −2 the passivant has left the defect's own atoms, and bonds to Ga92, Ga93 and Al242. In HSE06's charge +2, +1, 0 and −1 the named bond is still whole, and another has broken. Bare: Its neutral state is taken as the clean stack, though the search found that the stack can rearrange there, to lie up to 0.12 eV lower. With the passivant: In HSE06 these atoms have left their sites in the clean stack, by up to 3.3 Å: in charge +2, Ga89 and As100; in charge 0 and −1, As100; in charge −2, Ga92 and As100. The energies and levels of such a charge include that rearrangement. With the passivant: In charge −1 and −2 the atoms ended in different forms in HSE06 and r²SCAN, so part of their difference is one of structure.", "HSE06": 0.42, "TASK": 0.58, "r²SCAN": 0.17}]}, {"quantity": "the level +1/0 with the passivant, in eV over the valence edge of GaAs", "methods_and_checks": ["Plane-wave PAW DFT, with waves that fade out about a cutoff of 510 eV and end at 561, the one k-point (¼, ¼, ¼) and 0.01 eV of Gaussian smearing. The meta-GGA r²SCAN and the screened hybrid HSE06 each relaxed all the atoms, at a fixed lattice. The learned potential PET-MAD proposed the forms. Each defect is in its lowest held charge, and a group such as OH is whole unless a note says otherwise. A layer's band edges are calculated apart, in the same functional on a k-mesh, and lined up by the potential at its inner atoms. They are the bulk material's, and lack a thin layer's confinement, though a monolayer's are those of the lone sheet. A crystal's have r²SCAN's shift from spin–orbit coupling, which nothing else has, and a glass's lie in the tails of its bands. Against 10 measured activation energies of H₂'s reaction with dangling bonds and of the H's loss, with zero-point terms, HSE06 was 0.35 eV off on average (16% of their size). That missed our marks, but beat predicting no change between like cases. The others' mean misses were: HISS 0.36 eV (17%), r²SCAN 0.39 eV (18%). At the Si and Ge of a channel, its barriers counted from H₂ in the gas were on average 0.33 eV too low (21%), and its energies to free an H atom 0.48 eV too high (18%). Some of the measured barriers count from H₂ dissolved in the oxide, which could move that first error by 0.1 eV (6%) either way. Those are all in Si, SiGe, SiC or SiO₂, and no other material's, passivant's or step's energy was checked. r²SCAN's anharmonic X–H stretches were on average 2.6% from 12 measured ones, some of them on free surfaces. That failed our check, as it did no better between like cases than predicting no change. Against 10 measured levels of dangling bonds at Si and SiC under SiO₂, HSE06 was 0.58 eV off on average (28% of the gap). That failed our check, as it did no better between like cases than predicting no change. On Si its +1/0 levels were on average 0.31 eV too low (28%), and its 0/−1 levels 0.13 eV too high (12%). On SiC those of a C adatom over a second-layer C, which may not be the measured centre, were 2.01 eV too high (62%). Against 46 measured levels of main-group defects in bulk crystals, placed in the middle of such stacks' channels, HSE06 gave a value for 43, and was 0.13 eV off on average (7% of the gap). That missed our marks, but beat predicting no change between like cases. Against 24 measured levels of transition metals placed likewise, HSE06 was 0.18 eV off on average (13% of the gap). That passed our check. Against 9 measured levels in insulators, which are less surely assigned, HSE06 gave a value for 7, and was 0.54 eV off on average (8% of the insulator's calculated gap), mostly too low. That missed our marks, but beat predicting no change between like cases. Against 36 measured valence offsets at insulators, HSE06 was 0.73 eV off on average (36% of their size), mostly too low. That missed our marks, but beat predicting no change between like cases. HSE06's isotropic hyperfine couplings were a median of 22% from 9 measured ones. That missed our marks, but beat predicting no change between like cases. For Al₂O₃ on As-terminated GaAs(001), the HSE06 barrier for holes from GaAs into amorphous Al₂O₃, as a mean over its interfaces, is 1.01 eV (36%) over the median of 3 laboratories' measurements, which span 0.7 eV. For Al₂O₃ on As-terminated GaAs(001), the HSE06 barrier for electrons from the valence edge of GaAs into amorphous Al₂O₃, as a mean over its interfaces, is 1.87 eV (54%) under the median of 2 laboratories' measurements. On Al₂O₃ on As-terminated GaAs(001): Its faces' As was allowed to bond to the film's metal but not to O, which sets a large dipole. Eight As atoms there are threefold. In HSE06 the film's bands, and probably its defects' levels with them, lie 1.0 eV lower against the channel than on a cation-terminated (001) face, and the barrier for electrons is 0.4 eV in place of 1.4. Measured barriers are nearer the latter."], "members": [{"member": "2 H", "note": "In HSE06's charge +2 the passivant has left the defect's own atoms, and bonds to O155 and O183. In HSE06's charge +2 the named bond is still whole, and another has broken. Bare: Its neutral state is taken as the clean stack, though the search found that the stack can rearrange there, to lie up to 0.12 eV lower.", "HSE06": -0.41, "HISS": -0.19, "TASK": -0.66, "r²SCAN": -0.59}, {"member": "F", "note": "In HSE06's charge 0 the passivant has left the defect's own atoms, and bonds to Al135. In HSE06's charge −1 the passivant has left the defect's own atoms, and bonds to Al135. In HSE06's charge 0 and −1 the named bond is still whole, and another has broken. Bare: Its neutral state is taken as the clean stack, though the search found that the stack can rearrange there, to lie up to 0.12 eV lower. With the passivant: In HSE06 these atoms have left their sites in the clean stack, by up to 2.1 Å: in charge −1, Al135. The energies and levels of such a charge include that rearrangement. With the passivant: In charge −1 the atoms ended in different forms in HSE06 and r²SCAN, so part of their difference is one of structure.", "HSE06": -0.53, "HISS": -0.55, "TASK": -1.06}, {"member": "H", "note": "In HSE06 these two charges are never the lowest together. Bare: Its neutral state is taken as the clean stack, though the search found that the stack can rearrange there, to lie up to 0.12 eV lower. With the passivant: In HSE06 these atoms have left their sites in the clean stack, by up to 1.6 Å: in charge +1, As97. The energies and levels of such a charge include that rearrangement.", "HSE06": 0.33, "HISS": 0.5, "TASK": -0.03, "r²SCAN": 0.0}, {"member": "NH", "note": "In HSE06's charge 0 the passivant has left the defect's own atoms, and bonds to Ga92, As104 and Al206. In HSE06's charge −1 the passivant has left the defect's own atoms, and bonds to As104, Al206 and Al242. In HSE06's charge −2 the passivant has left the defect's own atoms, and bonds to As104, Al206 and Al242. In HSE06's charge +1 and 0 the named bond is still whole, and another has broken. Bare: Its neutral state is taken as the clean stack, though the search found that the stack can rearrange there, to lie up to 0.12 eV lower. With the passivant: In HSE06 these atoms have left their sites in the clean stack, by up to 2.5 Å: in charge −1 and −2, Al242. The energies and levels of such a charge include that rearrangement. With the passivant: In charge +1 the atoms ended in different forms in HSE06 and r²SCAN, so part of their difference is one of structure.", "HSE06": -1.01, "TASK": -1.27, "r²SCAN": -1.09}, {"member": "O", "note": "In HSE06 these two charges are never the lowest together. In HSE06's charge +2 the passivant has left the defect's own atoms, and bonds to Ga93 and Al242. In HSE06's charge 0 the passivant has left the defect's own atoms, and bonds to Ga93 and Al242. In HSE06's charge −1 the passivant has left the defect's own atoms, and bonds to Ga93 and Al242. In HSE06's charge −2 the passivant has left the defect's own atoms, and bonds to Ga92, Ga93 and Al242. In HSE06's charge +2, +1, 0 and −1 the named bond is still whole, and another has broken. Bare: Its neutral state is taken as the clean stack, though the search found that the stack can rearrange there, to lie up to 0.12 eV lower. With the passivant: In HSE06 these atoms have left their sites in the clean stack, by up to 3.3 Å: in charge +2, Ga89 and As100; in charge 0 and −1, As100; in charge −2, Ga92 and As100. The energies and levels of such a charge include that rearrangement. With the passivant: In charge −1 and −2 the atoms ended in different forms in HSE06 and r²SCAN, so part of their difference is one of structure.", "HSE06": -0.79, "HISS": -0.62, "TASK": -1.21, "r²SCAN": -0.95}]}]}